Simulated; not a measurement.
{"formula": "Y3Fe7B2", "space_group": "R-3m", "property": "orbital make-up of the electronic states", "method": {"name": "r²SCAN, with Löwdin's projections of the states", "program": "our DFT code", "known_error": "In our tests on 61 crystals, our DFT code and VASP agreed within 0.05 eV on a centre and 1 point on a share nine times in ten, but another choice of orbitals often changes a share by 10 to 60% of itself, and typically moves a centre by 0.1 eV, or by 0.3 for an early metal's d and 0.7 for a metal's p."}, "notes": ["Our DFT code projects the states on free atoms' orbitals, made orthogonal by Löwdin's method, and our own script averages over energy, so counts and shares are approximate.", "A shell's centre is the mean energy of the middle 80% of its filled states, over all its element's atoms, and its marks are the means around their 10% and 90% points. Its count includes its share of the bonds, so a formally empty shell has one too.", "Energies are from the Fermi level, and states are counted down to −12 eV, or −17 for Y 4d and B 2p. A shell may have gaps between its marks, so its centre is a mean and needn't be a level. Weight in a distant band can pull a mark far out, and the centre too.", "Densities of states are of both spins, and are converged to about 5%, except beside narrow peaks and in dips. Those at the Fermi level are averaged over about 0.1 eV, so beside a steep edge they take in its tail.", "The rest of the states lies in shells that aren't named, such as most elements' outer s, or in no orbital, as between the atoms. Most metals' empty p shells aren't projected on, so their neighbours' counts and shares take in part of that weight.", "The d shell of Y is wide enough to take in part of the neighbours' states, so its weight in the filled states and at the Fermi level can be too high.", "The remaining notes are on the crystal's structure and ground state.", "r²SCAN puts the magnetic metals Cr, Fe and Co too low in energy beside many of their compounds, so one that has been made can seem unstable, most of all where that element is among its competing phases.", "r²SCAN can give a metal moments that are too large, or that the real one lacks, and can choose the wrong order."], "caution": "The crystal's structure or ground state is in some doubt; see the notes after the results.", "values": {"filled_shells": {"Y 4d": {"electrons_per_atom": 2.3, "centre_eV": -1.94, "lower_mark_eV": -4.7, "upper_mark_eV": -0.5}, "Fe 3d": {"electrons_per_atom": 6.7, "centre_eV": -2.33, "lower_mark_eV": -4.0, "upper_mark_eV": -0.7}, "B 2p": {"electrons_per_atom": 2.8, "centre_eV": -3.35, "lower_mark_eV": -5.5, "upper_mark_eV": -0.7}}, "states_at_the_fermi_level_per_eV_per_atom": 0.32, "mean_states_per_eV_per_atom_in_ranges_from_the_fermi_level": {"−1.5 to 0 eV": 1.12, "−0.3 to 0 eV": 0.52, "0 to 0.3 eV": 0.33, "0 to 1.5 eV": 0.65}, "shares_at_the_fermi_level_percent": {"Fe 3d": 58, "Y 4d": 19, "B 2p": 8, "the rest": 14}, "states_at_the_fermi_level_per_eV_per_atom_of_its_element": {"Y 4d": 0.24, "Fe 3d": 0.32, "B 2p": 0.15}}, "structure": {"cell": {"a": 5.199, "c": 21.851}, "sites": [["Y", "3a", 0, 0, 0], ["Y", "6c", 0, 0, 0.1429], ["Fe", "3b", 0, 0, 0.5], ["Fe", "18h", 0.1643, 0.8357, 0.4019], ["B", "6c", 0, 0, 0.3317]], "relaxed_in": "r²SCAN", "starting_structure": "a calculated one from the Alexandria database"}, "ground_state": {"method": "r²SCAN", "program": "our DFT code", "energy_above_hull_meV_per_atom": 52, "magnetic_order": "antiferromagnetic", "kind_of_order_is_decided_in_this_method": false}, "notes_on_the_results": {"notes": ["Within 1.5 eV of the Fermi level the density of states, per eV and atom and averaged over about 0.1 eV, is highest (1.97) at −0.75 eV. It stays above half of that from −1.13 to −0.43 eV. Within 1.5 eV of the Fermi level it is lowest (0.27) at +0.10 eV.", "The remaining notes are on the crystal's structure and ground state.", "The magnetic order is undecided, since the lowest states are too close to rank with confidence."]}, "run_times": {"this_property": ["Our DFT code, r²SCAN single point with density of states (24 atoms, 8×8×8 k-mesh, 15×15×15 k-mesh for the density of states, spin-polarised): 2.7 min on 16 vCPUs (AMD EPYC)."]}}